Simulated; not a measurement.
{"title": "Co-reactant's ligand exchange, on α-cristobalite SiO₂(101) with 4.9 single silanols per nm²: first AlH₃(NEtMe₂) binds at O–H and loses H as H₂; and in this step NH₃ replaces the grafted group's H with NH₂, releasing H₂", "sort": "co-reactant's ligand exchange", "process": "Steps of this sort occur in a co-reactant's half-cycle of atomic layer deposition. These molecules and this surface are one of many combinations that were calculated for comparison, and need not be a working process.", "equation": "O–AlH₂(NEtMe₂)* + NH₃ → O–AlH(NH₂)(NEtMe₂)* + H₂", "notation": "A star marks what is bound to the surface. The atoms before a grafted atom count the surface's hydrogens that its ligands have taken, and it may be bonded to more. NEtMe₂ is ethyldimethylamine.", "surface": "α-cristobalite SiO₂(101) with 4.9 single silanols per nm², carrying the product of O–H* + AlH₃(NEtMe₂) → O–AlH₂(NEtMe₂)* + H₂. Its Al atom is bonded to one O of the face's own", "molecules": ["AlH₃(NEtMe₂), (ethyldimethylamine)trihydridoaluminium (DMEAA)", "NH₃, ammonia", "H₂, hydrogen"], "series": [{"series": "on several surfaces: first AlH₃(NEtMe₂) binds at X–H and loses H as H₂; and in this step NH₃ replaces the grafted group's H with NH₂, releasing H₂", "what_changes": "the surface", "here": "α-cristobalite SiO₂(101) with 4.9 single silanols per nm²"}, {"series": "on α-cristobalite SiO₂(101) with 4.9 single silanols per nm²: first a precursor of Al binds at O–H and loses H as H₂; and in this step NH₃ replaces the grafted group's H with NH₂, releasing H₂", "what_changes": "the rest of the precursor", "here": "AlH₃(NEtMe₂)"}, {"series": "on α-cristobalite SiO₂(101) with 4.9 single silanols per nm²: first AlH₃(NEtMe₂) binds at O–H and loses H as H₂; and in this step HY replaces the grafted group's H with Y, releasing H₂", "what_changes": "the molecule HY", "here": "NH₃"}], "method": {"slab": "The slab was cut from the bulk crystal, with two sheets of tetrahedra. Its lowest layers are held at the bulk's places, and their cut bonds are capped with H. Its top was annealed with the learned potential PET-MAD-S 1.6, and r²SCAN+rVV10 then chose among several forms. The cell has r²SCAN+rVV10's own lattice constants. For this record DFT relaxed all but the 40 held atoms of the slab's 130 (AlSi₃₂C₄H₂₈NO₆₄), in a periodic cell of 12.86 by 12.86 Å at 99° (1.63 nm²) that is 25 Å high. Any DFT that went into making the slab beforehand, as for its lattice constants, was done in our DFT code, another plane-wave PAW code.", "dft": "Plane-wave PAW DFT in VASP 6.6.1, with a cutoff of 500 eV, the Γ point alone, Gaussian smearing of 0.01 eV and a dipole correction. Each gas is one molecule in a box, at the same cutoff. The PAW datasets are VASP's Al, C_GW_new, H_GW, N_GW_new, O_GW_new and Si, whose projectors are applied in real space on slabs. Structures were converged on r²SCAN+rVV10's own forces, to 0.03 eV/Å unless a doubt says otherwise, by our optimiser, in which a learned potential only chooses the next point. Each energy is then a single point from a fresh start, with its total moment held at a whole number. Where a closed shell on a slab had orbitals that polarise easily, or a narrow gap, a start with opposed moments was tried too, and a triplet if that won, if the gap was narrow or, in r²SCAN+rVV10, if one atom had filled and empty levels close together. A molecule with a small gap was tried at other total moments. Other methods began from r²SCAN+rVV10's moments, and on a slab kept an open shell's total. The lowest state is given, and that search can miss a lower one. The values in HSE06-D3(BJ), rev-vdW-DF2 and RPBE are such single points on r²SCAN+rVV10's structures, and not those methods' own minima or saddles. RPBE has no dispersion term, so can put a state that dispersion binds, as it does a large adsorbed molecule, far too high. Short launches in RPBE start each run, seed its spins, and print the charges of r²SCAN+rVV10's orbitals, which they then hold still. Their energies and forces, of which VASP can warn, aren't used.", "search": "Paths were searched with the potential PET-MAD (PET-MAD-S 1.6, learned from r²SCAN without spin), with D3(BJ) added. From 6 choices of reacting atoms it relaxed 242 poses with the bonds half made, tried to climb from 34 of them to saddles, and drove the bonds from 20 other starts, and found 30 paths, repeats included. The choices were of these sorts: at the grafted Al, with the molecule's hydrogen going straight to the H; at the grafted Al, with the molecule's proton passed on by an OH bonded to one Si. A second learned potential made 177 further searches for saddles and relaxed 200 poses of the adsorbed gas. 7 of the lowest paths were then tried in DFT. The record gives one that runs downhill from the gas if there is one, and otherwise the lowest, preferring those without side reactions. Each saddle has a negative curvature in DFT, and was followed down on both sides. A lower path, or another reaction altogether, may exist. Any barrier between the gas and the path's start wasn't searched for in DFT.", "zero_point_terms": "They are harmonic, from the vibrations of 12 atoms at and around the reacting bonds, with all the others held. Each is for r²SCAN+rVV10's own states, and needn't suit a method whose value is between others. DFT's are from central differences of 0.03 Å, which soften the turning of an X–H, so that a free H₂'s or HF's reads up to about 200i cm⁻¹. "}, "known_errors": ["This sort of step missed our check against measurements. Against 4 measured apparent activation energies, of silanes with silica's OH and of water with Al–CH₃, with zero-point terms added, r²SCAN+rVV10 was off by 0.27 eV on average (31% of their mean size), and too low in 2. On the same structures the error was 0.26 eV (30%) in HSE06-D3(BJ), 0.28 eV (33%) in rev-vdW-DF2, 0.48 eV (56%) in RPBE. Of 5 differences over 0.3 eV between those cases, r²SCAN+rVV10 had the right sign in 3, and was off by 0.45 eV (55%) on average. One reference was measured in supercritical CO₂, and one is our slope through two measured rates. No barrier of a metal precursor, or on a nitride, was checked. As a rough test of energies, one molecule's ligand exchanges in r²SCAN+rVV10 released this share of a whole cycle's measured heat, which includes the film's condensation: 72% for Al₂O₃. These checks, and any counts of repeated searches, are from calculations in our DFT code, another code. On our DFT code's structures for 81 cases, VASP's barriers and energies differed from that code's by a mean 0.016 eV in r²SCAN+rVV10 (1.4% of their mean size), by 0.009 eV or less in HSE06-D3(BJ) and RPBE (under 1%), and by 0.031 eV in rev-vdW-DF2 (3%). In the 38 quickest of 64 cases that were repeated whole, r²SCAN+rVV10's values differed by a median 0.013 eV (1%). But three of those searches ended with another path or site, and had values up to fourfold, or 1.5 eV, apart.", "In 97 random steps of this kind, searched with one potential, a second search with twice the tries found a path more than 0.1 eV lower, or one with no barrier, in 16, where barriers averaged 0.9 eV. Three slower ones hadn't ended, and neither search can find a mechanism that wasn't among its routes.", "In our DFT code, a finer k-mesh moved barriers and reaction energies by under 0.01 eV on average (under 1%), and by 0.17 eV at most.", "Energies are electronic ones, extrapolated to no smearing, with no zero-point, thermal or entropy terms and no spin–orbit coupling. They hold for this slab and coverage, and the slab's size wasn't varied for this case."], "doubts": ["Some of these results are doubtful; see the notes after them."], "reacting_bonds": {"site_and_mechanism": "at the grafted Al, with the molecule's proton passed on by an OH bonded to one Si", "bonds_to_form": ["Al112–N131", "H132–O105", "H109–H113"], "bonds_to_break": ["N131–H132", "O105–H109", "Al112–H113"]}, "outcome": "One saddle was found on the path.", "values": [{"quantity": "barrier", "definition": "The energy of the saddle less that of the adsorbed complex. The path itself starts 0.08 eV above the latter, and no barrier between those two was calculated.", "eV": {"r²SCAN+rVV10": 0.59, "HSE06-D3(BJ)": 0.67, "rev-vdW-DF2": 0.58, "RPBE": 0.75}, "agreement": "The slab's 3 methods with dispersion span 0.09 eV, or 15% of r²SCAN+rVV10's value.", "zero_point_term_to_add_eV": {"r²SCAN+rVV10": -0.05}}, {"quantity": "saddle's energy from the gas", "definition": "The energy of the saddle less that of the reactants apart. It's negative where the saddle lies below the gas's level.", "eV": {"r²SCAN+rVV10": -0.18, "HSE06-D3(BJ)": -0.02, "rev-vdW-DF2": -0.14, "RPBE": 0.5}, "agreement": "The slab's 3 methods with dispersion agree on the sign, and span 0.16 eV, or 89% of r²SCAN+rVV10's value. RPBE, without dispersion, has the opposite sign to r²SCAN+rVV10.", "zero_point_term_to_add_eV": {"r²SCAN+rVV10": 0.07}}, {"quantity": "reverse barrier", "definition": "The energy of the saddle less that of the path's end.", "eV": {"r²SCAN+rVV10": 0.81, "HSE06-D3(BJ)": 0.84, "rev-vdW-DF2": 0.81, "RPBE": 1.09}, "agreement": "The slab's 3 methods with dispersion span 0.03 eV, or 4% of r²SCAN+rVV10's value.", "zero_point_term_to_add_eV": {"r²SCAN+rVV10": 0.17}}, {"quantity": "adsorption energy", "definition": "The energy of the adsorbed complex less that of the reactants apart. It's negative where the gas binds, before it reacts. Only places near the reacting sites were searched.", "eV": {"r²SCAN+rVV10": -0.77, "HSE06-D3(BJ)": -0.69, "rev-vdW-DF2": -0.72, "RPBE": -0.24}, "agreement": "The slab's 3 methods with dispersion agree on the sign, and span 0.08 eV, or 10% of r²SCAN+rVV10's value. RPBE, without dispersion, has the same sign as r²SCAN+rVV10.", "zero_point_term_to_add_eV": {"r²SCAN+rVV10": 0.12}}, {"quantity": "reaction energy", "definition": "The energy of the products apart less that of the reactants apart. It's negative where the step releases energy. The surface after was relaxed from this path's end, and may not be in its lowest form.", "eV": {"r²SCAN+rVV10": -0.92, "HSE06-D3(BJ)": -0.77, "rev-vdW-DF2": -0.88, "RPBE": -0.6}, "agreement": "The slab's 3 methods with dispersion agree on the sign, and span 0.15 eV, or 16% of r²SCAN+rVV10's value. RPBE, without dispersion, has the same sign as r²SCAN+rVV10.", "zero_point_term_to_add_eV": {"r²SCAN+rVV10": -0.16}}, {"quantity": "reaction energy to the lowest product found", "definition": "The same equation's energy, to the lowest product of a separate search over sites and conformers, which a learned potential proposed and DFT relaxed. No path to that product was calculated. This case's series take this value. Its route or site, before it relaxed: at the grafted Al, with the molecule's proton passed on by an OH bonded to one Si. In it O104 is bonded to H132 and Si81; Al112 is bonded to H113, O98, N131 and N117; N131 is bonded to H133, H134 and Al112; H132 is bonded to O104.", "eV": {"r²SCAN+rVV10": -0.98, "HSE06-D3(BJ)": -0.86, "rev-vdW-DF2": -0.93, "RPBE": -0.62}, "agreement": "The slab's 3 methods with dispersion agree on the sign, and span 0.12 eV, or 12% of r²SCAN+rVV10's value. RPBE, without dispersion, has the same sign as r²SCAN+rVV10."}, {"quantity": "reaction energy before anything leaves", "definition": "The energy of the path's end less that of the reactants apart.", "eV": {"r²SCAN+rVV10": -0.99, "HSE06-D3(BJ)": -0.86, "rev-vdW-DF2": -0.95, "RPBE": -0.58}, "agreement": "The slab's 3 methods with dispersion agree on the sign, and span 0.13 eV, or 13% of r²SCAN+rVV10's value. RPBE, without dispersion, has the same sign as r²SCAN+rVV10.", "zero_point_term_to_add_eV": {"r²SCAN+rVV10": -0.1}}, {"quantity": "desorption energy of what leaves", "definition": "The energy of the products apart less that of the path's end. It includes the surface's relaxation afterwards, and no barrier to it was searched for.", "eV": {"r²SCAN+rVV10": 0.07, "HSE06-D3(BJ)": 0.09, "rev-vdW-DF2": 0.07, "RPBE": -0.02}, "agreement": "The slab's 3 methods with dispersion agree on the sign, and span 0.02 eV.", "zero_point_term_to_add_eV": {"r²SCAN+rVV10": -0.06}}], "rate_constants": {"about": "log₁₀ of rates in s⁻¹ over one saddle at one site, by harmonic transition-state theory. Each takes its method's energies, and r²SCAN+rVV10's quantum vibrations of the atoms that the zero-point terms cover, with those under 50 cm⁻¹ raised to that. The spread is that of the methods with dispersion. It isn't the whole error, since tunnelling, other paths, anharmonic motion and the other atoms' entropy are left out. None is given where a barrier is too low for the theory, or from a molecule that the method binds by under 3kT. They haven't been checked against measurements, and aren't rates of growth or etching.", "tables": [{"of": "From the gas over the saddle. It's for a free site and an ideal gas at 1 Torr, and holds while adsorbed molecules mostly desorb again. None is given where they would mostly fill the site.", "rates": [{"celsius": 100, "log10_per_second": {"r²SCAN+rVV10": 3.7, "HSE06-D3(BJ)": 1.5, "rev-vdW-DF2": 3.1, "RPBE": -5.6}, "spread_in_decades": 2.2}, {"celsius": 200, "log10_per_second": {"r²SCAN+rVV10": 3.3, "HSE06-D3(BJ)": 1.5, "rev-vdW-DF2": 2.9, "RPBE": -4.0}, "spread_in_decades": 1.8}, {"celsius": 300, "log10_per_second": {"r²SCAN+rVV10": 3.0, "HSE06-D3(BJ)": 1.6, "rev-vdW-DF2": 2.7, "RPBE": -3.0}, "spread_in_decades": 1.4}, {"celsius": 400, "log10_per_second": {"r²SCAN+rVV10": 2.9, "HSE06-D3(BJ)": 1.7, "rev-vdW-DF2": 2.6, "RPBE": -2.3}, "spread_in_decades": 1.2}]}, {"of": "From the adsorbed complex over the saddle. The molecule can desorb instead, so this doesn't rank gases by how readily they react.", "rates": [{"celsius": 100, "log10_per_second": {"r²SCAN+rVV10": 4.6, "HSE06-D3(BJ)": 3.6, "rev-vdW-DF2": 4.8, "RPBE": 2.5}, "spread_in_decades": 1.2}, {"celsius": 200, "log10_per_second": {"r²SCAN+rVV10": 6.1, "HSE06-D3(BJ)": 5.3, "rev-vdW-DF2": 6.3, "RPBE": 4.5}, "spread_in_decades": 1.0}, {"celsius": 300, "log10_per_second": {"r²SCAN+rVV10": 7.1, "HSE06-D3(BJ)": 6.4, "rev-vdW-DF2": 7.2, "RPBE": null}, "spread_in_decades": 0.8}, {"celsius": 400, "log10_per_second": {"r²SCAN+rVV10": 7.8, "HSE06-D3(BJ)": 7.2, "rev-vdW-DF2": 7.9, "RPBE": null}, "spread_in_decades": 0.7}]}]}, "notes": ["HSE06-D3(BJ)'s exact exchange is on VASP's coarser grid (PRECFOCK = Fast). "], "states": {"about": "All of these are r²SCAN+rVV10's, unless a key names another method. An atom's number is its place in the cell, and a bonded neighbour is any atom within about 1.3 times the sum of the covalent radii, which at a saddle can be a mere contact. Energies count from the surface before the step, with any arriving gas far away. An imaginary wavenumber is from DFT's curvature along a direction that the optimiser's model gave, so its size is roughly a lower limit. Stiff vibrations are the harmonic ones above 1300 cm⁻¹, of the atoms around the reacting bonds alone. A slab's gap and edges are those of the whole thin slab at its k-points, surface states and underside included, so they aren't the material's own. Where a molecule has no bound empty level, its LUMO is a state of its box. The dipole is the whole cell's, and is positive where its positive end is on top. Bader's charges are from VASP's smooth valence density, in basins that critic2 found, and in tests lay up to 0.23 e from those of our DFT code (about 6% of Si's, and 10% of H's). ", "in_order": [{"state": "the surface before the step", "is": "a minimum", "lengths_Å": {"H109–H113": 1.64, "O105–H109": 0.98, "Al112–H113": 1.61}, "stiff_vibrations_per_cm": [1812, 1904, 3431], "bonded_neighbours_Å": {"O105": "H109 0.98, Si82 1.62", "H109": "O105 0.98", "Al112": "H114 1.59, H113 1.61, O98 1.72, N117 2.02", "H113": "Al112 1.61"}, "bader_charges_e": {"O105": -1.48, "H109": 0.65, "Al112": 2.32, "H113": -0.72}, "gap_eV": {"r²SCAN+rVV10": 5.65, "HSE06-D3(BJ)": 6.37}, "band_edges_from_the_vacuum_eV": {"r²SCAN+rVV10": {"highest_filled": -6.57, "lowest_empty": -0.93}, "HSE06-D3(BJ)": {"highest_filled": -7.16, "lowest_empty": -0.79}}, "dipole_e_Å": 0.54}, {"state": "the arriving gas", "is": "a molecule of NH₃", "lengths_Å": {"N131–H132": 1.01}, "stiff_vibrations_per_cm": [1663, 1665, 3449, 3570, 3574], "bonded_neighbours_Å": {"N131": "H133 1.01, H132 1.01, H134 1.01", "H132": "N131 1.01"}, "bader_charges_e": {"N131": -1.23, "H132": 0.41}, "homo_lumo_gap_eV": {"r²SCAN+rVV10": 6.21, "HSE06-D3(BJ)": 6.75}}, {"state": "the adsorbed complex", "is": "a minimum off the path, the lowest that was found with the gas whole, which may lie at another site", "energy_eV": -0.77, "lengths_Å": {"N131–H132": 1.02, "N131–H108": 1.45, "N131–O104": 2.55}, "stiff_vibrations_per_cm": [1637, 1651, 1756, 1779, 3415, 3468, 3520, 3559], "bonded_neighbours_Å": {"O104": "H108 1.09, Si81 1.63, Al112 2.11", "H108": "O104 1.09", "N131": "H134 1.01, H132 1.02, H133 1.02", "H132": "N131 1.02"}, "bader_charges_e": {"O104": -1.55, "H108": 0.63, "N131": -1.3, "H132": 0.47, "sum over the atoms from the gas": 0.12}, "gap_eV": {"r²SCAN+rVV10": 5.3, "HSE06-D3(BJ)": 5.98}, "dipole_e_Å": 0.59, "other_bonds_since_the_reactants": "O104–Al112 formed"}, {"state": "the path's start", "is": "a minimum", "energy_eV": -0.7, "lengths_Å": {"Al112–N131": 2.06, "H132–O105": 2.02, "H109–H113": 1.66, "N131–H132": 1.02, "O105–H109": 0.98, "Al112–H113": 1.67}}, {"state": "the saddle", "is": "a saddle", "energy_eV": -0.18, "lengths_Å": {"Al112–N131": 1.98, "H132–O105": 1.86, "H109–H113": 0.84, "N131–H132": 1.04, "O105–H109": 1.52, "Al112–H113": 1.92}, "angles_deg": {"H132–N131–Al112": 109, "H113–Al112–N131": 81, "N131–H132–O105": 147, "H109–O105–H132": 71, "O105–H109–H113": 173, "Al112–H113–H109": 103}, "imaginary_wavenumber_per_cm": 218, "stiff_vibrations_per_cm": [1313, 1634, 1649, 1843, 2954, 3171, 3345, 3526], "bonded_neighbours_Å": {"O105": "Si82 1.58", "H109": "H113 0.84", "Al112": "H114 1.60, H113 1.92, O98 1.71, N131 1.98, N117 2.09", "H113": "H109 0.84, Al112 1.92", "N131": "H133 1.02, H134 1.02, H132 1.04, Al112 1.98", "H132": "N131 1.04"}, "bader_charges_e": {"O105": -1.52, "H109": 0.35, "Al112": 2.39, "H113": -0.41, "N131": -1.47, "H132": 0.53}, "gap_eV": {"r²SCAN+rVV10": 5.62, "HSE06-D3(BJ)": 6.44}, "dipole_e_Å": 0.8}, {"state": "the path's end", "is": "a minimum", "energy_eV": -0.99, "lengths_Å": {"Al112–N131": 1.85, "H132–O105": 1.04, "H109–H113": 0.75, "N131–H132": 1.59, "O105–H109": 2.57, "Al112–H113": 5.93}, "stiff_vibrations_per_cm": [1312, 1572, 1887, 2341, 3462, 3539, 4312], "bonded_neighbours_Å": {"O105": "H132 1.04, Si82 1.61", "H109": "H113 0.75", "Al112": "H114 1.59, O98 1.72, N131 1.85, N117 2.02", "H113": "H109 0.75", "N131": "H133 1.02, H134 1.02, Al112 1.85", "H132": "O105 1.04"}, "bader_charges_e": {"O105": -1.51, "H109": 0.04, "Al112": 2.37, "H113": -0.04, "N131": -1.57, "H132": 0.65}, "gap_eV": {"r²SCAN+rVV10": 5.42, "HSE06-D3(BJ)": 6.16}, "dipole_e_Å": 0.79}, {"state": "the surface after the step", "is": "a minimum", "lengths_Å": {"Al112–N131": 1.85, "H132–O105": 1.04, "N131–H132": 1.6}, "stiff_vibrations_per_cm": [1312, 1571, 1888, 2364, 3461, 3540], "bonded_neighbours_Å": {"O105": "H132 1.04, Si82 1.61", "Al112": "H114 1.59, O98 1.72, N131 1.85, N117 2.02", "N131": "H133 1.01, H134 1.02, Al112 1.85", "H132": "O105 1.04"}, "bader_charges_e": {"O105": -1.52, "Al112": 2.37, "N131": -1.57, "H132": 0.65}, "gap_eV": {"r²SCAN+rVV10": 5.36, "HSE06-D3(BJ)": 6.09}, "band_edges_from_the_vacuum_eV": {"r²SCAN+rVV10": {"highest_filled": -6.07, "lowest_empty": -0.71}, "HSE06-D3(BJ)": {"highest_filled": -6.74, "lowest_empty": -0.65}}, "dipole_e_Å": 0.79}, {"state": "the leaving gas", "is": "a molecule of H₂", "lengths_Å": {"H109–H113": 0.74}, "stiff_vibrations_per_cm": [4387], "bonded_neighbours_Å": {"H109": "H113 0.74", "H113": "H109 0.74"}, "bader_charges_e": {"H109": 0.0, "H113": 0.0}, "homo_lumo_gap_eV": {"r²SCAN+rVV10": 10.86, "HSE06-D3(BJ)": 11.46}}]}, "structures": {"about": "Positions in Å of the reacting groups and the atoms that hold them, with the vacuum along +z. The slab is periodic in its plane, so two bonded atoms may be printed a cell apart. The minima and saddles are r²SCAN+rVV10's.", "the path's start": "Si82 3.41 2.80 12.83; O98 3.19 -1.51 13.94; O105 3.33 2.28 14.35; H109 2.72 1.59 14.68; Al112 3.08 -0.99 15.61; H113 2.13 0.39 15.68; H114 3.77 -1.88 16.76; N117 1.27 -2.10 16.14; N131 4.79 0.16 15.59; H132 4.74 1.01 15.03; H133 5.01 0.44 16.55; H134 5.58 -0.40 15.26", "the saddle": "Si82 3.31 2.72 12.86; O98 3.31 -1.44 13.87; O105 2.96 2.03 14.24; H109 2.49 0.96 15.20; Al112 3.40 -1.08 15.54; H113 2.25 0.43 15.81; H114 4.15 -1.98 16.62; N117 1.57 -1.92 16.13; N131 4.78 0.34 15.50; H132 4.43 1.13 14.92; H133 5.02 0.72 16.42; H134 5.63 -0.06 15.10", "the path's end": "Si82 3.34 2.76 12.81; O98 3.41 -1.44 13.80; O105 2.92 2.12 14.22; H109 1.54 3.58 15.82; Al112 3.90 -1.27 15.44; H113 1.01 3.84 16.28; H114 4.73 -2.44 16.12; N117 2.10 -1.48 16.33; N131 4.36 0.51 15.72; H132 3.53 1.49 14.79; H133 4.32 0.88 16.67; H134 5.32 0.66 15.42"}, "notes_on_the_results": {"doubts": ["Another proposed path, which might be lower, came to nothing in DFT. The path has a hump, at which no saddle was found."]}, "run_times": ["search for the lowest product with the learned potential PET-MAD and D3(BJ), 2 runs (132 to 134 atoms): 626 to 850 s each on 16 vCPUs (AMD EPYC).", "first guesses at the step's saddles with the learned potential PET-MAD and D3(BJ), 2 runs (132 to 134 atoms): 617 to 622 s each on 16 vCPUs (AMD EPYC).", "relaxations with a learned potential, and not DFT, 3 runs (130 to 134 atoms): 43 to 48 s each on one shared H100.", "checks of the proposed structures with the learned potential PET-MAD and D3(BJ), 3 runs (132 to 134 atoms): 63 to 689 s each on 8 vCPUs (AMD EPYC).", "r²SCAN+rVV10 relaxation in VASP, with the learned potential PET-MAD choosing the steps (112 atoms): 765 s on 16 vCPUs (AMD EPYC).", "r²SCAN+rVV10 single point in VASP, after a rough start in RPBE, 20 runs (112 to 134 atoms): 223 to 418 s each on 32 vCPUs (AMD EPYC, Intel Xeon).", "r²SCAN+rVV10 relaxation of a molecule in VASP, with the learned potential PET-MAD choosing the steps, 3 runs (2 to 20 atoms): 120 to 1,110 s each on 8 vCPUs (AMD EPYC).", "r²SCAN+rVV10 single point of a molecule in VASP, after a rough start in RPBE, 3 runs (2 to 20 atoms): 110 to 174 s each on 8 vCPUs (AMD EPYC).", "r²SCAN+rVV10 relaxation in VASP, with the learned potential PET-MAD choosing the steps, 16 runs (130 to 134 atoms): 292 to 1,287 s each on 32 vCPUs (AMD EPYC, Intel Xeon).", "search for the step's paths with the learned potential PET-MAD and D3(BJ) (134 atoms): 8,906 s on 16 vCPUs (AMD EPYC).", "searches for saddles and their ends with a learned potential, and not DFT, 3 runs (134 atoms): 41 to 525 s each on one shared H100.", "turning groups about their bonds, with no energies: 4 s on 4 vCPUs (AMD EPYC).", "r²SCAN+rVV10 search for saddles and their ends in VASP, with the learned potential PET-MAD choosing the steps (134 atoms): 22,719 s on 32 vCPUs (Intel Xeon).", "rev-vdW-DF2 single point in VASP, after a rough start in RPBE, 6 runs (130 to 134 atoms): 203 to 262 s each on 16 vCPUs (AMD EPYC).", "RPBE single point in VASP, after a rough start in RPBE, 6 runs (130 to 134 atoms): 160 to 400 s each on 16 vCPUs (AMD EPYC).", "HSE06-D3(BJ) single point in VASP, after a rough start in RPBE, 6 runs (130 to 134 atoms): 359 to 645 s each on 32 vCPUs (AMD EPYC).", "rev-vdW-DF2 single point of a molecule in VASP, after a rough start in RPBE, 2 runs (2 to 4 atoms): 33 to 35 s each on 8 vCPUs (Intel Xeon).", "RPBE single point of a molecule in VASP, after a rough start in RPBE, 2 runs (2 to 4 atoms): 15 to 18 s each on 8 vCPUs (AMD EPYC, Intel Xeon).", "HSE06-D3(BJ) single point of a molecule in VASP, after a rough start in RPBE, 2 runs (2 to 4 atoms): 25 to 26 s each on 8 vCPUs (Intel Xeon).", "r²SCAN+rVV10 force constants by finite differences in VASP, 5 runs (130 to 134 atoms): 4,063 to 8,340 s each on 32 vCPUs (AMD EPYC, Intel Xeon).", "r²SCAN+rVV10 force constants by finite differences in VASP, 2 runs (2 to 4 atoms): 442 to 578 s each on 8 vCPUs (AMD EPYC, Intel Xeon)."]}